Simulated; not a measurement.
{"formula": "SrCu3Sn4O12", "space_group": "Im-3", "property": "magnetic ground state among collinear orders", "method": {"name": "r²SCAN", "program": "dft", "known_error": "On insulators without a U in our tests, it told rightly whether a magnet has a net moment or is an antiferromagnet in 124 of 135, missed measured ordered moments by 0.4 μB on average, and gave an order to 9 of 22 that really have none."}, "notes": ["The moments are spins alone, and a site's is that within a sphere whose radius is about 0.4 of its atom's shortest bond.", "The values with spin–orbit coupling rest on a further run, with no atom moved and the spins started along c. All the others leave it out."], "caution": "Some of these results are doubtful; see the notes after them.", "structure": {"cell": {"a": 7.696}, "sites": [["Sr", "2a", 0, 0, 0], ["Cu", "6b", 0, 0.5, 0.5], ["Sn", "8c", 0.25, 0.25, 0.25], ["O", "24g", 0, 0.1726, 0.3097]], "relaxed_in": "r²SCAN", "starting_structure": "a calculated one from the Materials Project"}, "values": {"magnetic_order": "ferromagnetic", "kind_of_order_is_decided_in_this_method": true, "net_moment_μB_per_formula_unit": 3.0, "magnetisation_T": 0.15, "site_moments_μB": {"Cu": 0.68, "O": 0.08}, "with_spin_orbit": {"sizes_of_spin_moments_μB": {"Cu": 0.67}, "net_spin_moment_μB_per_formula_unit": 2.99}, "without_it_on_the_same_k_points": {"sizes_of_spin_moments_μB": {"Cu": 0.68}, "net_spin_moment_μB_per_formula_unit": 3.0}, "list_of_orders": [{"order": "parallel spins", "energy_meV_per_magnetic_atom": 0}, {"order": "spins opposed in all of the Cu–Cu pairs at 3.85 Å and none at 5.44 Å", "energy_meV_per_magnetic_atom": 0.7}, {"order": "spins opposed in 1/3 of the Cu–Cu pairs at 3.85 Å and half at 5.44 Å", "energy_meV_per_magnetic_atom": 1.2}, {"order": "spins opposed in 1/3 of the Cu–Cu pairs at 3.85 Å and 2/3 at 5.44 Å", "energy_meV_per_magnetic_atom": 1.6}]}, "ground_state": {"method": "r²SCAN", "program": "dft", "energy_above_hull_meV_per_atom": 23}, "notes_on_the_results": {"notes": ["By their coarse meshes of k-points, the list's energies can be several meV off.", "This is the lowest state found from six collinear starts. The list's distances and energies, per Cu, are from rougher runs with fewer k-points, on the structure relaxed from parallel spins. With the full k-points, and relaxed only where that promised a gain, the best other state lies 0.9 meV per Cu higher. The list leaves out further states, from +2.1 up.", "Without a U, the gap in r²SCAN of a compound with moments on an open d shell can be several times too narrow."]}}